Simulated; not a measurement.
{"formula": "Sr2OSe", "space_group": "P4/nmm", "property": "relaxed structure and formation energy", "method": {"name": "r²SCAN+rVV10", "program": "dft", "known_error": "On compounds with a large volume per atom in our tests, it missed measured formation enthalpies by 0.06 eV per atom and volumes by 1.7% on average. Its competing phases and elements may have used any of our builds. Put on one zero, their energies agreed within 0.13 meV per atom in nine of ten, but about one magnetic run in fifty ended in another state."}, "notes": ["A learned potential took the relaxation's first steps, and DFT finished it. No distortion of lower symmetry was looked for, except any that an order of spins or orbitals brings, so the crystal may be unstable against one.", "The hull is built from a list of measured and predicted phases of these elements, in the same method. Most of those were relaxed by a learned potential and then loosely by DFT, which in a few left the potential's cell as it was.", "A label such as Sr1 counts that element's sites, in the structure's order.", "Our list of phases has no other structure of this formula, so none was compared.", "The gap in r²SCAN+rVV10 is typically 20 to 30% too narrow, by our tests."], "caution": "Some of these results are doubtful; see the notes after them.", "structure": {"origin_choice": 2, "cell": {"a": 4.622, "c": 9.151}, "sites": [["Sr", "2a", 0.75, 0.25, 0], ["Sr", "2c", 0.25, 0.25, 0.3432], ["O", "2c", 0.25, 0.25, 0.0884], ["Se", "2c", 0.25, 0.25, 0.6902]], "relaxed_in": "r²SCAN+rVV10", "before_relaxation": {"source": "a calculated one from the Alexandria database", "space_group": "P4/nmm", "origin_choice": 2, "cell": {"a": 4.681, "c": 9.278}, "sites": [["Sr", "2a", 0.75, 0.25, 0], ["Sr", "2c", 0.25, 0.25, 0.3424], ["O", "2c", 0.25, 0.25, 0.0874], ["Se", "2c", 0.25, 0.25, 0.6873]]}}, "values": {"formation_energy_eV_per_atom": -2.644, "energy_above_hull_meV_per_atom": 71, "cohesive_energy_eV_per_atom": 5.0, "band_gap_eV": 2.82, "gap_is_direct": true, "least_direct_gap_eV": 2.82, "density_g_per_cm3": 4.59, "volume_Å3_per_atom": 24.44, "magnetic_order": "none", "dimensions_of_bonding": 3, "is_polar": false, "nearest_neighbours_Å": {"Sr–O": 2.33, "Sr–Se": 3.18}, "neighbours": {"Sr1": "4 O at 2.45 Å, 4 Sr at 3.27 Å and 4 Se at 3.66 Å [distorted SrO₄Se₄ triangular dodecahedron]", "Sr2": "1 O at 2.33 Å and 5 Se (1 at 3.18 and 4 at 3.28 Å) [SrOSe₅ octahedron, angles 85 to 95°]", "O": "5 Sr (1 at 2.33 and 4 at 2.45 Å)", "Se": "9 Sr (1 at 3.18, 4 at 3.28 and 4 at 3.66 Å)"}, "lowest_mixture_of_other_formulas": [{"formula": "SrO", "space_group": "Fm-3m", "share_of_atoms": 0.5, "formation_energy_eV_per_atom": -3.043, "structure_is_from": "the Materials Project"}, {"formula": "SrSe", "space_group": "Fm-3m", "share_of_atoms": 0.5, "formation_energy_eV_per_atom": -2.388, "structure_is_from": "the Materials Project"}], "energy_above_that_mixture_meV_per_atom": 71}, "notes_on_the_results": {"notes": ["In a separate calculation of its elastic constants at 0 K, a strain lowered the structure's energy, so it came out mechanically unstable. These values are for it undistorted.", "Through its 4 O and 4 Se, Sr1 shares faces with 8 Sr, edges with 4 Sr, and corners with 12 Sr. Through its 1 O and 5 Se, Sr2 shares faces with 4 Sr, edges with 8 Sr, and corners with 16 Sr (Sr–Se–Sr 121 to 169°).", "The formation energy is relative to fcc Sr (ferromagnetic in r²SCAN+rVV10, unlike the real metal; the moments lower that metal by about 8 meV per Sr atom), O₂ molecules and trigonal Se.", "The relaxed crystal is itself among the listed phases, one from Alexandria.", "No moments survive from a start with parallel spins.", "The band gap is direct, at Γ. The valence bands are as high at a point near k = (0.13, 0, 0), to within 0.01 eV. Here k is in the reciprocal axes of the conventional cell."]}, "run_times": {"relaxation_and_ground_state": ["The learned potential PET-MAD, first guess at the structure, which DFT may not use (8 atoms): 18 s on 4 vCPUs (AMD EPYC).", "r²SCAN+rVV10 single point, 2 runs (8 atoms): 10 s (75 k-points, spin-polarised) and 11 s (192 k-points) on 4 vCPUs (Intel Xeon).", "r²SCAN+rVV10 relaxation (8 atoms, 75 k-points, 5 steps): 13 s on 4 vCPUs (AMD EPYC).", "r²SCAN+rVV10 single point with band energies, 2 runs (8 atoms, 75 k-points): 8 s (bands at 10 k-points) and 13 s (bands at 59 k-points) on 4 vCPUs (AMD EPYC).", "Together these used 4.9 vCPU-minutes."]}}